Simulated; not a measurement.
{"formula": "Cs4AuBr3", "space_group": "Cmmm", "property": "band gap", "method": {"name": "HSE06, without phonons or spin–orbit coupling, but for the values that name the coupling", "program": "dft", "known_error": "In our tests on 150 semiconductors to which it gave 1 to 4 eV, HSE06 missed the measured gap by 0.3 eV on average, and was up to about 1 eV too narrow in ionic ones."}, "notes": ["The change that spin–orbit coupling makes to the gap is from HSE06 made self-consistent with it.", "Coordinates of k are in the reciprocal axes of the conventional cell."], "structure": {"cell": {"a": 10.208, "b": 14.406, "c": 5.086}, "sites": [["Cs", "4g", 0.2505, 0, 0], ["Cs", "4j", 0, 0.2506, 0.5], ["Au", "2c", 0.5, 0, 0.5], ["Br", "2d", 0, 0, 0.5], ["Br", "4e", 0.25, 0.25, 0]], "relaxed_in": "r²SCAN+rVV10", "starting_structure": "a calculated one from the Alexandria database"}, "values": {"band_gap_eV": 3.96, "gap_type": "indirect", "valence_top_at": "zone-boundary point k = (0.5, 0.5, 0.5)", "conduction_bottom_at": "zone-boundary point k = (0.5, 0.5, 0)", "least_direct_gap_eV": 4.1, "least_direct_gap_at": "zone-boundary point k = (0.5, 0.5, 0.5)", "band_gap_with_spin_orbit_eV": 3.92, "least_direct_gap_with_spin_orbit_eV": 4.04}, "ground_state": {"method": "r²SCAN+rVV10", "program": "dft", "energy_above_hull_meV_per_atom": 60, "band_gap_eV": 3.66, "band_gap_with_spin_orbit_eV": 3.6, "magnetic_order": "none"}, "run_times": {"this_property": ["HSE06 single point (8 atoms, 16 k-points): 11 s on 16 vCPUs (Intel Xeon).", "HSE06 single point with band energies (8 atoms, 12 k-points, bands at 1 k-point): 9 s on 16 vCPUs (Intel Xeon).", "HSE06+SOC single point with band energies (8 atoms, 12 k-points, bands at 1 k-point): 52 s on 16 vCPUs (Intel Xeon).", "Together these used 19 vCPU-minutes."]}}